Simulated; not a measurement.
{"formula": "EuAg2GeSe4", "space_group": "I222", "property": "altermagnetism and spin splitting", "method": {"name": "r²SCAN+rVV10", "program": "dft", "known_error": "Its classing of a given order agreed with a second analysis for all 137 antiferromagnets in our tests, so it is as sure as the calculated order and structure."}, "notes": ["In the calculated order, spins are opposed in all of the Eu–Eu pairs at 6.36 Å and in none at 7.13 Å. The real crystal's pattern can be another.", "The remaining notes are on the crystal's structure and ground state.", "r²SCAN can make the volume of a compound of divalent Eu 5% too small.", "r²SCAN puts europium's filled 4f states too high, so the real gap may be much wider than r²SCAN's.", "r²SCAN+rVV10 can choose the wrong magnetic order, or give one to a crystal that really has none."], "values": {"is_altermagnet": false, "largest_spin_moment_within_a_sphere_μB": 6.9}, "structure": {"cell": {"a": 7.131, "b": 7.131, "c": 7.742}, "sites": [["Ag", "4i", 0, 0, 0.3098], ["Eu", "2b", 0.5, 0, 0], ["Ge", "2d", 0, 0.5, 0], ["Se", "8k", 0.1927, 0.3048, 0.8288]], "relaxed_in": "r²SCAN+rVV10", "starting_structure": "a calculated one from the Alexandria database"}, "ground_state": {"method": "r²SCAN+rVV10", "program": "dft", "energy_above_hull_meV_per_atom": 6, "magnetic_order": "antiferromagnetic"}, "notes_on_the_results": {"notes": ["It isn't an altermagnet, since a translation takes one spin's atoms to the other's, which makes the two spins' bands the same at every k-point. None of the orders that were searched is one."]}}